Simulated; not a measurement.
{"material": "Ir(111) on LiYF₄(112) (scheelite structure)", "family": "metal films on oxides and halides", "design": {"metal": "Ir(111)", "substrate": "LiYF4(112)"}, "interface": "Ir(111) on LiYF₄(112) (scheelite structure)", "metal_structure": "fcc", "model": "A clean film on a clean face, at 0 K. It is strained to a common cell with at least six of its atoms to a layer, and never to a smaller one or a multiple of that, even where the two lattices match, so it usually meets the face at many different sites. The work of adhesion is the work to part them, or twice the metal's surface energy if that is less. The contact angle follows from it by the Young–Dupré equation.", "method": "r²SCAN+rVV10 with PAW at 450 eV, in the DFT code. The learned potential PET-MAD searched for the face's reconstruction and the film's placing, and DFT relaxed the lowest that it found, with the ceramic's lower half held and the film's outer layers rigid. There is no dipole correction. Each material's crystal and surface energy, and an insulator's band edges, were calculated once beforehand, and aren't among this design's timed runs.", "check_against_measurements": {"summary": "The work of adhesion was compared with published wetting, mostly read at second hand (Harding 1970, Ogino 1973, Li 1992, Gladkikh 2015, and others). Nearly all is of liquid drops, whose works were divided by 0.78, the median ratio of the liquids' measured tensions to the calculated surface energies. On 46 pairs, changes were 0.73 J/m² off, against 0.84 for predicting none, but changes of substrate alone were no better than predicting none, and Fe, Co and Ni on silica came out about 1 J/m² too low. So the least change is supported only for a change of metal. A single contact angle, fitted to all pairs, does better, at 0.60. Pairs that reacted in the laboratory were left out, though some are allowed here, such as Ti on MgO. The angle was not scored, and the height and the barrier are unchecked. Three pairs that were found later, on Y₂O₃ and BaTiO₃, were missed by 0.4 to 0.6 J/m², and leave those figures nearly as they are. Only 16 of the listed crystals were compared, so the rest are unchecked, as are films of Sb, Bi and compounds.", "properties": {"work of adhesion": {"bar": "missed, with an error in a change of 0.73 J/m² where at most 0.45 was allowed, and 73% of signs right where 80% were needed", "least_change_taken_as_resolved": "0.8 J/m²"}}, "failed": {"a work of adhesion's change between two substrates": "an error in a change of 0.68 J/m², against a bar of 0.45 and 0.60 for predicting no change"}}, "known_limit": "The work to part is the strained film's, while the metal's surface energy is the unstrained one. The contact angle, the cap on the work of adhesion and any interface energy therefore mix the two, and may be biased where the strain changes the film's area by over 5%, as it does in this cell. The size of that bias wasn't calculated.", "work_of_adhesion_J_per_m2": 0.55, "work_to_part_J_per_m2": 0.55, "work_to_part_before_sides_relax_J_per_m2": 0.73, "work_to_part_by_PET_MAD_J_per_m2": 0.3, "given_back_as_sides_relax_J_per_m2": {"film": 0.02, "ceramic": 0.16}, "contact_angle_degrees": 144, "metal_surface_energy_J_per_m2": 2.91, "ceramic_surface_energy_mean_of_both_faces_J_per_m2": 0.75, "first_layer_above_highest_ceramic_atom_angstrom": 2.17, "first_layer_to_nearest_ceramic_atom": {"Ir–F": {"least_angstrom": 2.23, "mean_angstrom": 2.98, "film_atoms": 14, "film_atoms_near_the_least": 4, "near_means_within_angstrom": 0.35}, "Ir–Li": {"least_angstrom": 3.35, "mean_angstrom": 3.89, "film_atoms": 14, "film_atoms_near_the_least": 6, "near_means_within_angstrom": 0.35}, "Ir–Y": {"least_angstrom": 3.39, "mean_angstrom": 3.95, "film_atoms": 14, "film_atoms_near_the_least": 4, "near_means_within_angstrom": 0.35}}, "in_the_top_angstrom_of_a_cell_of_the_bare_face": "4 F", "area_angstrom2": 93.8, "film_principal_strains": [0.0402, 0.0123], "angle_as_laid_between_film_shortest_in_plane_bond_and_face_shortest_repeat_degrees": 10.6, "k_mesh": [4, 2, 1], "electron_barrier_with_HSE06_edges_eV": 4.87, "ceramic_HSE06_gap_on_its_mesh_eV": 10.41, "barrier_range_over_the_middle_atoms_eV": 0.76, "barrier_definition": "The bulk's HSE06 conduction edge, lined up on the electrostatic potential at the slab's middle atoms, less the slab's r²SCAN+rVV10 Fermi level. The range is the span of those atoms' line-ups. That span is between single sites of a thin, relaxed slab, and isn't the mean's error. In 173 test designs the innermost atoms alone moved the mean by at most about 0.25 eV.", "bulk_HSE06_and_r2SCAN_edges_seconds_on_16_CPUs": 134, "crystals": ["LiYF₄ is indexed in I41/a, with a = 5.135 Å, c = 10.692 Å, as DFT relaxed it. It started from the Crystallography Open Database's entry 2001129, which PET-MAD relaxed first."], "structure_relaxed_by_PET_MAD": {"cell_angstrom": [[-7.261, 0.0, 0.0], [0.0, -12.925, 0.0], [0.0, 0.0, 28.064]], "elements": ["F", "F", "F", "F", "F", "F", "F", "F", "Li", "Li", "Li", "Li", "Y", "Y", "Y", "Y", "F", "F", "F", "F", "F", "F", "F", "F", "F", "F", "F", "F", "F", "F", "F", "F", "Li", "Li", "Li", "Li", "Y", "Y", "Y", "Y", "F", "F", "F", "F", "F", "F", "F", "F", "F", "F", "F", "F", "F", "F", "F", "F", "Li", "Li", "Li", "Li", "Y", "Y", "Y", "Y", "F", "F", "F", "F", "F", "F", "F", "F", "Ir", "Ir", "Ir", "Ir", "Ir", "Ir", "Ir", "Ir", "Ir", "Ir", "Ir", "Ir", "Ir", "Ir", "Ir", "Ir", "Ir", "Ir", "Ir", "Ir", "Ir", "Ir", "Ir", "Ir", "Ir", "Ir", "Ir", "Ir", "Ir", "Ir", "Ir", "Ir", "Ir", "Ir", "Ir", "Ir", "Ir", "Ir", "Ir", "Ir", "Ir", "Ir", "Ir", "Ir", "Ir", "Ir", "Ir", "Ir", "Ir", "Ir", "Ir", "Ir", "Ir", "Ir", "Ir", "Ir"], "positions_angstrom": [[-1.198, -5.653, 5.5], [-1.198, -12.116, 5.5], [-5.635, -5.433, 5.938], [-5.635, -11.895, 5.938], [-3.721, -1.295, 5.834], [-3.721, -7.757, 5.834], [-7.106, -1.952, 6.214], [-7.106, -8.415, 6.214], [-5.363, -0.77, 6.499], [-5.363, -7.232, 6.499], [-3.734, -4.193, 6.659], [-3.734, -10.655, 6.659], [-1.832, -0.933, 6.69], [-1.832, -7.395, 6.69], [-7.234, -4.217, 6.705], [-7.234, -10.68, 6.705], [-2.033, -3.234, 6.669], [-2.033, -9.696, 6.669], [-5.236, -3.502, 7.533], [-5.236, -9.964, 7.533], [-3.098, -5.683, 7.56], [-3.098, -12.146, 7.56], [-0.351, -6.054, 7.892], [-0.351, -12.516, 7.892], [-5.026, -1.01, 8.483], [-5.026, -7.472, 8.483], [-2.23, -1.293, 8.842], [-2.23, -7.755, 8.842], [-0.229, -3.393, 8.804], [-0.229, -9.855, 8.804], [-3.422, -3.844, 9.544], [-3.422, -10.306, 9.544], [-1.815, -2.888, 9.684], [-1.815, -9.35, 9.684], [0.0, -6.119, 9.683], [0.0, -12.582, 9.683], [-5.446, -2.888, 9.684], [-5.446, -9.35, 9.684], [-3.631, -6.119, 9.683], [-3.631, -12.582, 9.683], [-5.655, -5.16, 9.837], [-5.657, -11.615, 9.824], [-1.604, -5.669, 10.61], [-1.607, -12.104, 10.608], [-6.822, -1.235, 10.567], [-6.885, -7.746, 10.507], [-3.999, -1.531, 10.845], [-4.101, -7.984, 10.931], [-1.328, -3.072, 11.522], [-1.508, -9.502, 11.538], [-5.856, -3.273, 11.847], [-5.982, -9.804, 11.848], [-3.863, -5.504, 11.909], [-3.871, -11.883, 11.863], [-6.992, -5.866, 12.668], [-7.113, -12.219, 12.723], [-5.355, -4.772, 12.791], [-5.422, -11.415, 12.773], [-3.639, -1.716, 12.699], [-3.675, -8.259, 12.83], [-1.849, -4.883, 12.731], [-1.909, -11.367, 12.743], [-7.189, -1.609, 12.707], [-7.261, -8.089, 12.635], [-1.996, -0.72, 12.934], [-2.023, -7.174, 12.977], [-5.224, -1.019, 13.307], [-5.361, -7.987, 13.714], [-3.322, -3.425, 13.337], [-3.443, -10.013, 13.645], [-0.294, -3.544, 13.805], [-0.716, -9.761, 13.874], [-1.992, -1.832, 16.07], [-6.666, -0.906, 16.055], [-4.059, -0.021, 16.048], [-2.509, -4.679, 16.056], [0.081, -3.707, 16.014], [-4.55, -2.788, 16.064], [-3.012, -7.357, 16.062], [-0.433, -6.46, 16.034], [-5.066, -5.536, 16.057], [-3.545, -10.179, 15.984], [-0.932, -9.257, 16.041], [-5.588, -8.265, 16.008], [-1.453, -12.049, 16.049], [-6.121, -11.154, 16.067], [-3.542, -1.536, 18.224], [-0.938, -0.631, 18.222], [-5.604, 0.306, 18.229], [-4.062, -4.307, 18.22], [-1.473, -3.386, 18.206], [-6.129, -2.479, 18.18], [-4.576, -7.081, 18.22], [-1.978, -6.152, 18.216], [-6.654, -5.21, 18.186], [-5.078, -9.83, 18.161], [-2.475, -8.932, 18.177], [0.103, -8.019, 18.171], [-3.032, -11.687, 18.182], [-0.423, -10.787, 18.217], [-5.106, -1.228, 20.351], [-2.513, -0.305, 20.351], [0.081, 0.618, 20.351], [-5.625, -3.998, 20.351], [-3.031, -3.075, 20.351], [-0.438, -2.152, 20.351], [-6.143, -6.768, 20.351], [-3.55, -5.844, 20.351], [-0.957, -4.921, 20.351], [-6.662, -9.537, 20.351], [-4.069, -8.614, 20.351], [-1.475, -7.691, 20.351], [-4.587, -11.383, 20.351], [-1.994, -10.46, 20.351], [-1.994, -1.844, 22.564], [-6.662, -0.921, 22.564], [-4.069, 0.003, 22.564], [-2.513, -4.613, 22.564], [0.081, -3.69, 22.564], [-4.587, -2.767, 22.564], [-3.031, -7.383, 22.564], [-0.438, -6.46, 22.564], [-5.106, -5.537, 22.564], [-3.55, -10.152, 22.564], [-0.957, -9.229, 22.564], [-5.625, -8.306, 22.564], [-1.475, -11.999, 22.564], [-6.143, -11.076, 22.564]]}, "structure_relaxed_by_DFT": {"cell_angstrom": [[-7.261, 0.0, 0.0], [0.0, -12.925, 0.0], [0.0, 0.0, 28.064]], "elements": ["F", "F", "F", "F", "F", "F", "F", "F", "Li", "Li", "Li", "Li", "Y", "Y", "Y", "Y", "F", "F", "F", "F", "F", "F", "F", "F", "F", "F", "F", "F", "F", "F", "F", "F", "Li", "Li", "Li", "Li", "Y", "Y", "Y", "Y", "F", "F", "F", "F", "F", "F", "F", "F", "F", "F", "F", "F", "F", "F", "F", "F", "Li", "Li", "Li", "Li", "Y", "Y", "Y", "Y", "F", "F", "F", "F", "F", "F", "F", "F", "Ir", "Ir", "Ir", "Ir", "Ir", "Ir", "Ir", "Ir", "Ir", "Ir", "Ir", "Ir", "Ir", "Ir", "Ir", "Ir", "Ir", "Ir", "Ir", "Ir", "Ir", "Ir", "Ir", "Ir", "Ir", "Ir", "Ir", "Ir", "Ir", "Ir", "Ir", "Ir", "Ir", "Ir", "Ir", "Ir", "Ir", "Ir", "Ir", "Ir", "Ir", "Ir", "Ir", "Ir", "Ir", "Ir", "Ir", "Ir", "Ir", "Ir", "Ir", "Ir", "Ir", "Ir", "Ir", "Ir"], "positions_angstrom": [[-1.198, -5.653, 5.5], [-1.198, -12.116, 5.5], [-5.635, -5.433, 5.938], [-5.635, -11.895, 5.938], [-3.721, -1.295, 5.834], [-3.721, -7.757, 5.834], [-7.106, -1.952, 6.214], [-7.106, -8.415, 6.214], [-5.363, -0.77, 6.499], [-5.363, -7.232, 6.499], [-3.734, -4.193, 6.659], [-3.734, -10.655, 6.659], [-1.832, -0.933, 6.69], [-1.832, -7.395, 6.69], [-7.234, -4.217, 6.705], [-7.234, -10.68, 6.705], [-2.033, -3.234, 6.669], [-2.033, -9.696, 6.669], [-5.236, -3.502, 7.533], [-5.236, -9.964, 7.533], [-3.098, -5.683, 7.56], [-3.098, -12.146, 7.56], [-0.351, -6.054, 7.892], [-0.351, -12.516, 7.892], [-5.026, -1.01, 8.483], [-5.026, -7.472, 8.483], [-2.23, -1.293, 8.842], [-2.23, -7.755, 8.842], [-0.229, -3.393, 8.804], [-0.229, -9.855, 8.804], [-3.422, -3.844, 9.544], [-3.422, -10.306, 9.544], [-1.815, -2.888, 9.684], [-1.815, -9.35, 9.684], [0.0, -6.119, 9.683], [0.0, -12.582, 9.683], [-5.446, -2.888, 9.684], [-5.446, -9.35, 9.684], [-3.631, -6.119, 9.683], [-3.631, -12.582, 9.683], [-5.654, -5.16, 9.803], [-5.657, -11.616, 9.801], [-1.61, -5.668, 10.587], [-1.618, -12.099, 10.58], [-6.841, -1.252, 10.532], [-6.892, -7.752, 10.476], [-4.007, -1.529, 10.829], [-4.106, -7.99, 10.919], [-1.337, -3.085, 11.499], [-1.513, -9.511, 11.52], [-5.869, -3.282, 11.82], [-5.994, -9.809, 11.818], [-3.878, -5.521, 11.873], [-3.876, -11.864, 11.838], [-7.011, -5.87, 12.612], [-7.138, -12.227, 12.642], [-5.36, -4.768, 12.782], [-5.454, -11.438, 12.719], [-3.66, -1.725, 12.693], [-3.697, -8.255, 12.829], [-1.864, -4.886, 12.722], [-1.917, -11.371, 12.747], [-7.211, -1.617, 12.682], [-7.28, -8.088, 12.606], [-2.015, -0.729, 12.881], [-2.04, -7.177, 12.936], [-5.252, -0.998, 13.236], [-5.394, -8.0, 13.69], [-3.366, -3.447, 13.284], [-3.438, -10.007, 13.646], [-0.299, -3.549, 13.779], [-0.722, -9.739, 13.856], [-1.98, -1.816, 16.044], [-6.652, -0.91, 16.036], [-4.052, -0.021, 16.03], [-2.498, -4.662, 16.042], [0.095, -3.7, 16.012], [-4.536, -2.779, 16.038], [-2.992, -7.343, 16.039], [-0.42, -6.453, 16.026], [-5.062, -5.523, 16.037], [-3.523, -10.185, 15.98], [-0.906, -9.259, 16.026], [-5.578, -8.268, 15.991], [-1.448, -12.057, 16.03], [-6.114, -11.149, 16.046], [-3.541, -1.542, 18.185], [-0.935, -0.632, 18.199], [-5.601, 0.312, 18.195], [-4.056, -4.299, 18.192], [-1.459, -3.375, 18.169], [-6.138, -2.476, 18.154], [-4.574, -7.086, 18.173], [-1.973, -6.15, 18.191], [-6.644, -5.206, 18.158], [-5.09, -9.834, 18.131], [-2.496, -8.93, 18.139], [0.096, -8.016, 18.142], [-3.02, -11.666, 18.149], [-0.422, -10.767, 18.176], [-5.102, -1.225, 20.313], [-2.509, -0.302, 20.313], [0.085, 0.621, 20.313], [-5.621, -3.994, 20.313], [-3.027, -3.071, 20.313], [-0.434, -2.148, 20.313], [-6.139, -6.764, 20.313], [-3.546, -5.841, 20.313], [-0.953, -4.918, 20.313], [-6.658, -9.534, 20.313], [-4.065, -8.61, 20.313], [-1.471, -7.687, 20.313], [-4.583, -11.38, 20.313], [-1.99, -10.457, 20.313], [-1.99, -1.84, 22.527], [-6.658, -0.917, 22.527], [-4.065, 0.006, 22.527], [-2.509, -4.61, 22.527], [0.085, -3.687, 22.527], [-4.583, -2.764, 22.527], [-3.027, -7.38, 22.527], [-0.434, -6.456, 22.527], [-5.102, -5.533, 22.527], [-3.546, -10.149, 22.527], [-0.953, -9.226, 22.527], [-5.621, -8.303, 22.527], [-1.471, -11.996, 22.527], [-6.139, -11.072, 22.527]]}, "run_times": ["search of a film's placings with PET-MAD (128 atoms): 134 s on 16 vCPUs (AMD EPYC).", "r²SCAN+rVV10 relaxation of a slab, 5 runs (56 to 128 atoms): 35 to 191 s each on 16 vCPUs (AMD EPYC, Intel Xeon).", "r²SCAN+rVV10 levels of a slab (128 atoms): 91 s on 16 vCPUs (AMD EPYC)."]}